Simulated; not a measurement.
{"formula": "BaTiO3", "space_group": "P4mm", "property": "a dopant's or impurity's charge states, levels and formation energy", "of": {"defect": "Si on O's site", "site": ["O", "1b", 0.5, 0.5, 0.0394]}, "series": ["Guests on O's site in BaTiO3 (P4mm)", "Si on O's site in different crystals"], "results": {"r²SCAN": {"method": {"name": "r²SCAN supercell at one k-point, searched from several starting structures in PBEsol, corrected for its size, and set against HSE06's band edges, with the energies of the states that are stable or nearly so from a larger supercell of 130 atoms", "program": "VASP 6.6.1 for the supercells and the alignment of the band edges, and our DFT code for the host's permittivities, gap in HSE06 and competing phases, with our own scripts for the search, the relaxations and the size correction", "known_error": "As it's run here, against 16 measured levels of s and p elements on a site (12 in Si or Ge), this method was 0.09 eV off on average, or 7% of the gap (34% at worst), where guessing mid-gap is 31% off. That passed our mark. It gave no value for 2 more. The tests of the method as it's run here weren't blind: the calculation, and our rules for which values count, were refined after results on those cases had been seen, though nothing was fitted to them. Formation energies were checked only for 8 interstitial 3d metals in Si, and were 0.43 eV (16%) from measured ones on average, and mostly too low.", "formation_energies": "They are VASP's, all lowered by 0.88 eV, which is our DFT code's difference from it on single points at a charge of +6, each with its own elements. That is because VASP's PAW files here are lighter. The codes' difference can change with the guest's valence and bonds, so at another charge most of that shift may not apply."}, "values": {"host_band_gap_in_HSE06_eV": 3.31, "stable_charges": [6, 4, 2, 1, 0], "further_charges_may_be_stable": true, "transition_levels": [{"charges": "+6/+4", "above_valence_band_eV": 2.78, "below_conduction_band_eV": 0.52}, {"charges": "+4/+2", "above_valence_band_eV": 2.84, "below_conduction_band_eV": 0.47}, {"charges": "+2/+1", "rests_on": "a hydrogen-like model with r²SCAN's band mass", "above_valence_band_eV": 3.3, "below_conduction_band_eV": 0.0, "kind": "shallow donor"}, {"charges": "+1/0", "rests_on": "a hydrogen-like model with r²SCAN's band mass", "above_valence_band_eV": 3.31, "below_conduction_band_eV": 0.0, "kind": "shallow donor"}], "formation_energy_with_fermi_level_at_valence_band_top_eV": {"+6": -12.77, "+4": -7.21, "+3": -4.24}, "formation_energy_with_fermi_level_in_mid_gap_eV": -2.85, "growth_for_these_energies": {"favours_the_defect": "most", "chemical_potentials_from_elements_at_0_K_eV": {"Si": -0.73}, "in_equilibrium_with": ["solid Ti₅Si₃O (structure by analogy)", "solid Ba₂SiO₄ from the Materials Project", "solid Ba₂TiO₄ from the Materials Project"]}, "capture_of_a_carrier": {"charge_before": 2, "captures": "hole", "zero_phonon_line_eV": 2.72, "relaxation_energy_eV": 0.59, "mean_phonon_energy_meV": 80, "huang_rhys_factor": 7.4, "classical_barrier_to_nonradiative_capture_eV": 1.91, "emission_peak_if_radiative_eV": 2.13, "emission_width_at_300_K_eV": 0.54}}, "bader_charges": {"method": "Bader's partition of r²SCAN's density in our DFT code, on VASP's structures and spins, in units of e. They are usually much smaller than formal charges.", "by_the_cell's_charge": {"+6": {"guest": 3.25, "atom_that_it_replaces": -1.27, "nearest_neighbours": [{"element": "O", "count": 4, "mean_charge": -1.52, "in_the_perfect_crystal": -1.29}]}, "+4": {"guest": 2.51, "atom_that_it_replaces": -1.27, "nearest_neighbours": [{"element": "O", "count": 3, "mean_charge": -1.54, "in_the_perfect_crystal": -1.3}]}, "+2": {"guest": 1.11, "atom_that_it_replaces": -1.27, "nearest_neighbours": [{"element": "O", "count": 2, "mean_charge": -1.51, "in_the_perfect_crystal": -1.3}]}}}, "second_code": {"method": "Our DFT code repeated the stable states in r²SCAN as single points on VASP's structures and spins, with its own PAW files and its own energies of the elements. It then searched each for a lower electronic state, with the spin free and the atoms held. The structures, the band edges, any change in a larger supercell and any hydrogen-like estimate are taken from the first calculation, so those aren't checked.", "levels_above_valence_band": {"(+4/+2)": {"VASP_eV": 2.84, "dft_eV": 2.94, "difference_as_percent_of_the_gap": 3.0}}, "formation_energy_from_the_elements_in_mid_gap": {"dft_eV": 1.49, "difference_as_percent": -37.0}, "search_by_charge": {"+6": "It found no state more than 0.05 eV lower.", "+4": "It found no state more than 0.05 eV lower.", "+2": "It found no state more than 0.05 eV lower."}}}, "HSE06": {"method": {"name": "HSE06 supercell at one k-point, with the atoms relaxed from where r²SCAN left them after a search in PBEsol, and also from where the other hybrid did, and corrected for its size, with r²SCAN's changes of energy in a larger supercell of 130 atoms", "program": "Our DFT code, after the semilocal runs in VASP 6.6.1, with our own scripts for the search, the relaxations and the size correction", "known_error": "As it's run here, against 18 measured levels of s and p elements on a site (13 in Si or Ge), this method was 0.08 eV off on average, or 9% of the gap (36% at worst), and mostly too high, where guessing mid-gap is 32% off. That passed our mark. The tests of the method as it's run here weren't blind: the calculation, and our rules for which values count, were refined after results on those cases had been seen, though nothing was fitted to them."}, "values": {"host_band_gap_eV": 3.35, "stable_charges": null, "transition_levels": [{"charges": "+6/+4", "above_valence_band_eV": null, "below_conduction_band_eV": null}, {"charges": "+4/+2", "above_valence_band_eV": null, "below_conduction_band_eV": null}, {"charges": "+2/+1", "above_valence_band_eV": null, "below_conduction_band_eV": null}, {"charges": "+1/0", "above_valence_band_eV": null, "below_conduction_band_eV": null}]}}, "DD-RSH-CAM": {"method": {"name": "DD-RSH-CAM supercell at one k-point, with the atoms relaxed from where r²SCAN left them after a search in PBEsol, and also from where the other hybrid did, and corrected for its size, with r²SCAN's changes of energy in a larger supercell of 130 atoms", "program": "Our DFT code, after the semilocal runs in VASP 6.6.1, with our own scripts for the search, the relaxations and the size correction", "known_error": "As it's run here, against 16 measured levels of s and p elements on a site (13 in Si or Ge), this method was 0.10 eV off on average, or 10% of the gap (42% at worst), and mostly too high, where guessing mid-gap is 31% off. That passed our mark. It gave no value for 2 more. The tests of the method as it's run here weren't blind: the calculation, and our rules for which values count, were refined after results on those cases had been seen, though nothing was fitted to them."}, "values": {"host_band_gap_eV": 4.31, "stable_charges": null, "transition_levels": [{"charges": "+6/+4", "above_valence_band_eV": null, "below_conduction_band_eV": null}, {"charges": "+4/+2", "above_valence_band_eV": 3.61, "below_conduction_band_eV": 0.7}, {"charges": "+2/+1", "above_valence_band_eV": 3.71, "below_conduction_band_eV": 0.61}, {"charges": "+1/-2", "above_valence_band_eV": null, "below_conduction_band_eV": null}]}}}, "formation_energy_from_the_elements_in_mid_gap": {"about": "The guest comes from its element at 0 K, and any atom that it replaces returns to its own, so no compound limits their chemical potentials. The Fermi level is in the middle of HSE06's gap, and each method has its own lowest charge there. The elements have r²SCAN's structures and magnetic orders in each method, but for weak moments and moves worth under 0.05 eV, and any change that r²SCAN found in a larger supercell is added in each. Unless it's noted otherwise, the r²SCAN and rev-vdW-DF2 values are VASP's, shifted by our DFT code's difference from it on single points in r²SCAN. The HSE06 value comes from the same code and supercells as its levels, with no dispersion forces. The rev-vdW-DF2 value comes from single points in VASP on r²SCAN's structures and spins, at each charge within 0.5 eV of the lowest in r²SCAN. HSE06's and rev-vdW-DF2's formation energies haven't been checked against measurements. The shift of VASP's values is 0.88 eV downwards.", "r²SCAN": {"program": "VASP, shifted towards our DFT code", "charge": 6, "energy_eV": 1.49}, "HSE06": {"program": "our DFT code", "charge": 6, "energy_eV": 0.79, "by_charge_with_fermi_level_at_valence_band_top_eV": {"+6": -9.25}}, "rev-vdW-DF2": {"program": "VASP, shifted towards our DFT code", "charge": 6, "energy_eV": 2.08}, "agreement": {"on_the_sign": "they agree", "spread_eV": 1.29, "spread_as_percent_of_the_mean_size": 89}}, "explaining_quantities": {"about": "These are for the first supercell, and the charges that came out stable, except those whose energy is only an estimate. Each functional relaxes from the last one's structure, and stops once it's predicted to gain under 8 meV more (16 in r²SCAN, after its first step), so distances may be a few hundredths of an Å off its own minimum, or still the last one's. One k-point can split bonds that should be equal, by as much as 6% for a soft centre in a narrow gap, and so a splitting of that size doesn't show a real distortion. A guest's move off its site may be false too. Orbitals are Kohn–Sham ones at the supercell's one k-point, which misses the band edges, and count from that functional's own valence-band top with no correction for the cell's charge, so they aren't transition levels. The nearest atoms needn't all be bonded.", "host_band_edges_on_r²SCAN's_structure_with_the_mean_potentials_aligned": {"r²SCAN": {"valence_band_top_eV": 0.0, "conduction_band_bottom_eV": 2.18}, "HSE06": {"valence_band_top_eV": -0.72, "conduction_band_bottom_eV": 2.58}}, "r²SCAN": {"moments_and_shares": "within VASP's atomic spheres", "nearest_atoms_of_the_replaced_atom_Å": {"Ti": [1.85, 2.26]}, "by_charge": {"+6": {"nearest_atoms_Å": {"O": [1.66, 1.71]}, "guest_off_its_site_Å": 1.7, "largest_move_of_a_host_atom_Å": 2.59, "the_cell's_moment_μB": 0, "highest_filled_orbital": {"eV": -0.46, "percent_on_the_guest": 0}, "lowest_empty_orbital": {"eV": 2.52, "percent_on_the_guest": 0}}, "+4": {"nearest_atoms_Å": {"O": [1.64]}, "largest_move_of_a_host_atom_Å": 2.35, "the_cell's_moment_μB": 0, "highest_filled_orbital": {"eV": 0.81, "percent_on_the_guest": 14}, "lowest_empty_orbital": {"eV": 2.48, "percent_on_the_guest": 0}}, "+2": {"nearest_atoms_Å": {"O": [1.72, 1.74]}, "guest_off_its_site_Å": 1.05, "largest_move_of_a_host_atom_Å": 0.83, "the_cell's_moment_μB": 0, "highest_filled_orbital": {"eV": 1.87, "percent_on_the_guest": 18}, "lowest_empty_orbital": {"eV": 2.57, "percent_on_the_guest": 0}}}}, "HSE06": {"moments_and_shares": "Hirshfeld's and Voronoi's, in our DFT code", "nearest_atoms_of_the_replaced_atom_Å": {"Ti": [1.8]}, "by_charge": {"+6": {"is_settled": false, "nearest_atoms_Å": {"O": [1.65, 1.69]}, "guest_off_its_site_Å": 1.69, "largest_move_of_a_host_atom_Å": 2.59, "the_cell's_moment_μB": 0, "highest_filled_orbital": {"eV": -0.49, "percent_on_the_guest": 0}, "lowest_empty_orbital": {"eV": 3.89, "percent_on_the_guest": 0}}, "+4": {"is_settled": false, "guest_off_its_site_Å": 1.49, "largest_move_of_a_host_atom_Å": 2.36, "the_cell's_moment_μB": 0, "highest_filled_orbital": {"eV": 0.88, "percent_on_the_guest": 24}, "lowest_empty_orbital": {"eV": 3.81, "percent_on_the_guest": 0}}, "+2": {"is_settled": false, "nearest_atoms_Å": {"O": [1.7, 1.73]}, "guest_off_its_site_Å": 1.09, "largest_move_of_a_host_atom_Å": 0.88, "the_cell's_moment_μB": 0, "highest_filled_orbital": {"eV": 2.25, "percent_on_the_guest": 29}, "lowest_empty_orbital": {"eV": 3.92, "percent_on_the_guest": 0}}}}, "DD-RSH-CAM": {"moments_and_shares": "Hirshfeld's and Voronoi's, in our DFT code", "by_charge": {"+6": {"is_settled": false, "nearest_atoms_Å": {"O": [1.64, 1.68]}, "guest_off_its_site_Å": 1.66, "largest_move_of_a_host_atom_Å": 2.57, "the_cell's_moment_μB": 0, "highest_filled_orbital": {"eV": -0.46, "percent_on_the_guest": 0}, "lowest_empty_orbital": {"eV": 4.88, "percent_on_the_guest": 0}}, "+4": {"is_settled": false, "guest_off_its_site_Å": 1.48, "largest_move_of_a_host_atom_Å": 2.38, "the_cell's_moment_μB": 0, "highest_filled_orbital": {"eV": 0.97, "percent_on_the_guest": 25}, "lowest_empty_orbital": {"eV": 4.74, "percent_on_the_guest": 0}}, "+2": {"is_settled": false, "nearest_atoms_Å": {"O": [1.68, 1.71]}, "guest_off_its_site_Å": 1.24, "largest_move_of_a_host_atom_Å": 0.99, "the_cell's_moment_μB": 0, "highest_filled_orbital": {"eV": 2.54, "percent_on_the_guest": 30}, "lowest_empty_orbital": {"eV": 4.97, "percent_on_the_guest": 1}}, "+1": {"is_settled": false, "nearest_atoms_Å": {"O": [1.69, 1.7]}, "guest_off_its_site_Å": 1.13, "largest_move_of_a_host_atom_Å": 0.92, "the_cell's_moment_μB": 1, "moment_on_the_guest_μB": 0.0, "highest_filled_orbital": {"eV": 2.51, "percent_on_the_guest": 29}, "lowest_empty_orbital": {"eV": 4.92, "percent_on_the_guest": 1}}, "-2": {"is_settled": false, "nearest_atoms_Å": {"Ti": [2.21, 2.3]}, "guest_off_its_site_Å": 0.13, "largest_move_of_a_host_atom_Å": 0.3, "the_cell's_moment_μB": 0, "highest_filled_orbital": {"eV": 3.02, "percent_on_the_guest": 39}, "lowest_empty_orbital": {"eV": 4.86, "percent_on_the_guest": 2}}}}}, "structure": {"host": {"relaxed_in": "r²SCAN", "relaxed_by": "our DFT code", "cell": {"a": 3.972, "c": 4.113}, "sites": [["Ba", "1a", 0, 0, 0], ["Ti", "1b", 0.5, 0.5, 0.4818], ["O", "1b", 0.5, 0.5, 0.0394], ["O", "2c", 0.5, 0, 0.5223]], "starting_structure": "a measured one from the Crystallography Open Database"}, "defect_in_r²SCAN": {"supercell_vectors_Å": [[-3.972, -7.944, -4.113], [3.972, -7.944, 4.113], [-7.944, 3.972, 4.113]], "the_16_nearest_atoms_from_the_guest_by_charge_Å": {"+6": [["O", -0.63, -1.24, 0.84], ["O", -0.74, 0.49, -1.36], ["O", -0.1, 1.34, 0.99], ["O", 1.13, -0.94, -0.87], ["Ti", -0.52, -1.71, -1.75], ["Ba", 2.39, 0.64, 0.84], ["Ba", -2.69, 0.55, 0.64], ["Ti", -0.3, 2.54, -1.63], ["O", 1.58, 2.35, -1.36], ["O", -2.35, -1.64, -1.51], ["Ti", -0.32, -1.7, 2.79], ["O", 1.49, -1.35, 2.67], ["O", -0.2, -3.45, -1.36], ["O", -2.36, 2.55, -1.34], ["Ti", -0.13, 2.57, 2.78], ["Ba", 1.71, -3.33, 0.64]], "+4": [["O", 0.35, -0.13, -1.58], ["O", -1.52, -0.37, 0.47], ["O", 0.47, 1.44, 0.63], ["Ti", 1.23, -1.22, 1.4], ["Ba", -1.72, 1.63, -1.5], ["O", 0.63, -2.76, 0.72], ["O", 2.76, -0.62, 0.76], ["O", 0.55, -0.63, 2.97], ["Ba", 2.61, 1.41, -1.34], ["Ba", -1.48, -2.58, -1.37], ["Ba", -1.4, 1.38, 2.71], ["Ti", 0.57, 3.41, 0.62], ["Ti", -3.53, -0.56, 0.53], ["O", 0.59, 3.34, -1.27], ["Ti", 0.54, -0.78, -3.5], ["O", -1.39, 3.37, 0.78]], "+2": [["O", -1.25, -0.54, 1.05], ["O", 0.52, 1.27, 1.08], ["Ti", 0.9, -0.96, 1.77], ["Ba", -1.78, 1.7, -1.02], ["Ba", 2.57, 1.45, -0.83], ["Ti", 0.45, -0.54, -3.0], ["O", 2.66, -0.66, 1.42], ["O", 0.58, -2.7, 1.39], ["Ba", -1.54, -2.6, -0.87], ["O", -1.5, -0.53, -2.82], ["O", 0.51, 1.45, -2.86], ["O", 0.51, 3.38, -0.7], ["O", -3.46, -0.53, -0.73], ["Ti", 0.49, 3.4, 1.13], ["O", 0.48, -0.53, 3.56], ["Ba", 2.53, -2.57, -0.83]]}}}, "notes": {"on all the methods": ["By its imaginary polar vibration the perfect crystal would distort at 0 K, and these numbers are for the undistorted form.", "Charges from +6 to −2 were calculated, in a supercell of 60 atoms whose images lie 9.8 Å apart. There, at one mean-value k-point, away from Γ, VASP relaxed 198 defect structures with PBEsol, and then, with r²SCAN, the best at each charge that the defect held. A relaxation stops, often at its first step in the second functional, once it is predicted to gain under 4 meV more in the first or 8 meV in the second (16 after its first step), and that gain is counted. One that runs out of steps may have up to 50 meV left. The size correction (after Kumagai and Oba) uses a static permittivity taken as 21 to over 200 by axis. In our DFT code's perturbation theory with r²SCAN a polar vibration is imaginary, at 130i cm⁻¹, so the crystal has no static permittivity of its own, and that vibration is taken as real and very soft. Of the structures in PBEsol, 84 began from random distortions on the reported site, at charges of +6, +4, +3, +2, 0, −1 and −2, and eight of these came to no usable end. Where PBEsol left other forms near the best there, the lowest few were relaxed in r²SCAN too. Last, 22 in PBEsol began from the best structure of a nearby charge. That stage, with its finds carried to nearby charges, lowered the first supercell's own state by 0.53 eV at +6 and 0.21 eV at +4. Since the first supercell's size can decide between close structures, one more of them, at a charge of +6, was relaxed in r²SCAN in a larger one too. For the charge +6 such a structure lies 0.20 eV (6% of HSE06's gap) below the earlier choice there, and 0.33 eV above it in the first supercell. It takes that one's place in both cells. A structure that was replaced didn't go on to the hybrids, in which it could be the lower. Each of two sites of O had its own search through the charges. The numbers here are for the site O1, on which the defect costs least in r²SCAN, to within 0.05 eV, at a charge of +2.", "The levels on the other site are only for information, and are from r²SCAN's energies in the first supercell, counted from HSE06's valence-band top. On O2 it costs 0.70 eV less in mid-gap, and has (+6/+2) unsettled at 3.03 eV; (+2/+1) shallow, under 0.01 eV from the conduction-band bottom by a hydrogen-like model; (+1/0) shallow, under 0.01 eV from the conduction-band bottom by a hydrogen-like model. So a lower state on another site may have been missed.", "Only the nearest neighbours are listed, so longer bonds may be left out.", "An element's sites are numbered in the order in which the structure lists them.", "Every value leaves out spin–orbit coupling, which in r²SCAN hardly changes the host's gap.", "The host was relaxed with its symmetry kept. On a coarser k-mesh that both codes took, VASP's gap with the supercell's PAW files differs from our DFT code's in HSE06 by −0.095 eV (−2.9%), and in DD-RSH-CAM by −0.104 eV (−2.4%). The conduction-band bottom is set by our DFT code's gap, so depths below it from VASP's cells would change by as much against VASP's own.", "DD-RSH-CAM's share of exact exchange comes from the electronic permittivity in r²SCAN, and wasn't made self-consistent. Fitted to the screening in the random-phase approximation on r²SCAN's bands, its inverse range is 1.45 Å⁻¹.", "The search can still miss a lower structure. In 91 settled defects of a random sample, twelve further random starting structures at each charge that they held lowered the least energy at some Fermi level by over 0.1 eV in 11, in r²SCAN's first supercell. The median of those falls was 0.4 eV (17% of the gap), and the largest 1.9 eV. Counting unstable charges too, 27 of 424 states fell by over 0.1 eV. This record's values include no such further random structures.", "At a charge of +4, the stage with random starts replaced the search's earlier state, for a gain of under 0.5 eV. That earlier state didn't go on to any larger supercell or hybrid, where it could be the lower. ", "To scale any error here, 0.1 eV is 3% of this crystal's gap in HSE06. The tests and other runs of ours that the methods' notes cite mostly used earlier builds of the programs."], "on r²SCAN": ["Aligned by the mean electrostatic potential, HSE06's valence-band top lies 0.73 eV below r²SCAN's, and its conduction-band bottom 0.40 eV above r²SCAN's, whose gap is 2.18 eV with the supercell's settings. Unless it is said below, a deep level stays put while those edges move, so its depth changes by that edge's shift.", "With r²SCAN, VASP also relaxed the states that are stable or nearly so in a larger supercell, of 130 atoms whose images lie 12.6 Å apart, and corrected them likewise. That changed their energies by −0.36 eV at +6, −0.27 eV at +5, −0.21 eV at +4, −0.21 eV at +3, −0.23 eV at +2, −0.21 eV at +1, −0.11 eV at 0, +0.11 eV at −1 and +0.10 eV at −2. The results include those changes, while the structures and the relaxation that follows a capture are the first cell's. Any other charge takes the change of the nearest one that was repeated, or of that one's earlier structure where the larger cell chose another. Counting from the valence-band top, and with the structures that the larger cell chose, the first cell alone gave (+6/+4) unsettled at 2.70 eV; (+4/+2) at 2.85 eV; (+2/−2) at 3.25 eV. A still larger cell might move the formation energy by up to as much again, either way.", "The level (+6/+4) is where those two charges cross, but the charge +5 may be stable between them, since its electron might trap itself in so polar a crystal, and no distortion that would trap it was calculated. The charge of +4 may not be stable at all, since the state at a charge of +5 may lie lower. The level (+4/+2) takes more than one electron at once (negative U), and there the charge +3 lies 0.12 eV higher. The level (+2/+1) is shallow: no deeper state of its electron was found by a search that began in PBEsol, and a hydrogen-like model with a calculated band mass of 0.67 free-electron masses binds it by under 0.01 eV. The level (+1/0) is shallow: no deeper state of its electron was found by a search that began in PBEsol, and a hydrogen-like model with a calculated band mass of 0.67 free-electron masses binds it by under 0.01 eV. No negative state was found to be stable in the gap (though the crossing (+2/−2) lies only 0.03 eV inside the conduction band).", "At a charge of +2, it has 2 O at 1.73 Å, where O had 1 Ti at 1.82 Å (of which 1 Ti is now 2.21 Å away), and lies 1.0 Å off the site, and one Ti atom has moved 0.8 Å away from the defect's site.", "At a charge of −2 it or the atoms near it can rearrange, but the best such structure that was found misses being stable by 0.11 eV where it comes nearest: it has 2 Ti at 2.25 to 2.28 Å and 4 Ba at 2.95 Å, where O had 2 Ti at 1.82 to 2.29 Å and 4 Ba at 2.81 Å.", "At a charge of +2 the defect can capture a hole from the valence-band top, which frees 2.72 eV. The atoms then move, by 1.0 amu^½ Å in mass-weighted distance, and give 0.59 eV to phonons, so the emission peaks at 2.13 eV. Of that relaxation, 0.30 eV is the correction for the cell's size, mostly for the ions' polarisation beyond it. The motion and its forces are only those within the cell. By the forces that set off that motion, the phonons' mean energy is 80 meV, and so the Huang–Rhys factor is 7.4. That makes the band 0.51 eV wide at half its height in the cold, and 0.54 eV at 300 K. The two states' parabolas cross 1.9 eV up, which is the classical barrier to capture without light. Any error in HSE06's gap passes into these energies. This capture is at the level (+3/+2), 2.72 eV above the valence-band top and 0.59 eV below the conduction-band bottom. That isn't among the levels above, since the state at a charge of +3 misses being stable by 0.12 eV where it comes nearest. In that state, with one unpaired electron and 47% of the atoms' spin on one Ti, it has 2 O at 1.68 Å, where O had 1 Ti at 1.82 Å (of which 1 Ti is now 2.24 Å away), and lies 1.1 Å off the site, and one Ti atom has moved 0.8 Å away from the defect's site. Stiff modes rule the phonons' mean energy, so the Huang–Rhys factor is a lower bound. The hole is taken from its band's edge, though by this method it first traps itself in this crystal, by perhaps 0.20 eV, which would lower the zero-phonon line by as much. In our tests of an earlier version of this method in GaN, emission peaks were 0.15 to 0.9 eV too low, or 4 to 26% of its gap.", "At a charge of +6 the correction for the cell's size is 1.4 eV. It takes the charge as a point, and hasn't been tested here at so high a charge, so what rests on that state is less sure than usual.", "These further numbers aren't settled. By r²SCAN's own states, at +6, +5, +4, +3, +2, +1, 0, −1 and −2, (+6/+5) lies 0.28 eV inside the conduction band.", "With the Fermi level at the valence-band top, the formation energy is 8.70 eV at a charge of −1. By these runs that charge is never stable, and in a larger cell the defect may not keep it.", "O₂ is taken as no richer than at 1000 K and 1 bar, and all else is at 0 K. With the Fermi level less than 2.13 eV above the valence-band top its energy is below zero, so it would form until it had pushed the Fermi level back.", "In such a compound of Ti, HSE06's gap may be too wide as well as too narrow, and the levels' depths err with it. The edges' error also passes into the formation energies of charged states, and of those with a shallow or localised carrier.", "The chemical potentials rest on energies at 0 K in r²SCAN, by our DFT code, of the elements, the host and any competing phases, each relaxed within its symmetry and searched for lower magnetic states in small cells. Those phases were picked from lists of known and predicted crystals by earlier calculations and learned potentials' estimates, so one may have been missed. Unmeasured cells that seem to be only the host with a little of the guest weren't counted.", "The potentials depend on a compound of which our lists have no measured structure. If it isn't really so stable, the defect would usually cost less."], "on HSE06": ["Our DFT code then relaxed the perfect cell and eleven of the defect's structures in HSE06, on the same lattice. The perfect cell's atoms moved by up to 0.03 Å, which gained 0.16 eV, and the defect's structures were given the same moves beforehand. The valence-band top and the gap of 3.35 eV are HSE06's by our DFT code for the crystal's own cell, whose atoms were relaxed likewise, but on a k-mesh and with its symmetry kept. That widened the gap by 0.04 eV.", "At each structure's end our DFT code searched for a lower electronic state, with the net spin free. The atoms were held in that search, so it can miss a state that is lower only once they have moved. At a charge of 0 the state that counts is that search's, with opposed moments and no net spin, and lies 0.05 eV below the state with no net spin from which the search began, which is part of its gain on relaxing.", "At a charge of +2 the defect was also relaxed from the structure and spin that it has in DD-RSH-CAM, which gave no clearly lower state that it holds tightly.", "With r²SCAN, VASP also relaxed the states that are stable or nearly so in a larger supercell, of 130 atoms whose images lie 12.6 Å apart, and corrected them likewise. That changed their energies by −0.36 eV at +6, −0.27 eV at +5, −0.21 eV at +4, −0.21 eV at +3, −0.23 eV at +2, −0.21 eV at +1, −0.11 eV at 0, +0.11 eV at −1 and +0.10 eV at −2. HSE06 wasn't run in that cell, and its energies at those charges are given the same changes. Any other charge takes the change of the nearest one that was repeated, or of that one's earlier structure where the larger cell chose another.", "As the Fermi level rises through the gap, the defect's charge seems to go from +6 to +4, then +2, then +1, then 0. (+6/+4) isn't settled: at a charge of +5, its electron might trap itself in so polar a crystal, and no distortion that would trap it was calculated. Whatever that state's energy, the charges +6 and +4 cross 2.97 eV above the valence-band top and 0.38 eV below the conduction-band bottom. The charge of +4 may not be stable at all, since the state at a charge of +5 may lie lower. (+4/+2) isn't settled, and came out 3.03 eV above the valence-band top and 0.32 eV below the conduction-band bottom. It takes more than one electron at once (negative U), and there the charge +3 lies 0.28 eV higher. (+2/+1) is shallow: no deeper state of its electron was found, and a hydrogen-like model with a calculated band mass of 0.67 free-electron masses binds it by under 0.01 eV. (+1/0) is shallow: no deeper state of its electron was found, and a hydrogen-like model with a calculated band mass of 0.67 free-electron masses binds it by under 0.01 eV. No negative state was found to be stable in the gap (though the crossing (+2/−2) lies only 0.17 eV inside the conduction band).", "Counting from the valence-band top, the study from r²SCAN's energies, in HSE06's gap of 3.31 eV on r²SCAN's structure, has (+6/+4) unsettled at 2.78 eV; (+4/+2) at 2.84 eV; (+2/+1) shallow, under 0.01 eV from the conduction-band bottom by a hydrogen-like model; (+1/0) shallow, under 0.01 eV from the conduction-band bottom by a hydrogen-like model.", "At a charge of +2, it has 2 O at 1.70 to 1.73 Å, where O had 1 Ti at 1.77 Å (of which 1 Ti is now 2.20 Å away), and lies 1.1 Å off the site, and one Ti atom has moved 0.9 Å away from the defect's site.", "At a charge of 0 it can rearrange, but the best such structure that was found misses being stable by 0.49 eV where it comes nearest: it has 1 O at 1.75 Å, where O had 1 Ti at 1.77 Å (of which 1 Ti is now 2.35 Å away), and lies 0.4 Å off the site, and one O atom has moved 0.8 Å towards the defect's site.", "The defect's own relaxation in HSE06 gained 0.23 eV at +6, 0.17 eV at +5, 0.27 eV at +4, 0.18 eV at +3, 0.14 eV at +2, 0.33 eV at +1, 0.17 eV at 0, 0.18 eV at −1 and 0.15 eV at −2.", "The following capture's numbers are only for information, and aren't settled, since one of its two states isn't counted as stable. At a charge of +2 the defect can capture a hole from the valence-band top, which frees 2.74 eV. The atoms then move, by 1.5 amu^½ Å in mass-weighted distance, and give 0.71 eV to phonons, so the emission peaks at 2.04 eV. Of that relaxation, 0.31 eV is the correction for the cell's size, mostly for the ions' polarisation beyond it. The motion and its forces are only those within the cell. By the forces that set off that motion, the phonons' mean energy is 82 meV, and so the Huang–Rhys factor is 8.6. That makes the band 0.57 eV wide at half its height in the cold, and 0.59 eV at 300 K. The two states' parabolas cross 1.5 eV up, which is the classical barrier to capture without light. Any error in HSE06's gap passes into these energies. This capture is at the level (+3/+2), 2.74 eV above the valence-band top and 0.60 eV below the conduction-band bottom. That isn't among the levels above, since the state at a charge of +3 misses being stable by 0.28 eV where it comes nearest. In that state, with one unpaired electron and 65% of the atoms' spin on one Ti and one Si, it has 2 O at 1.66 Å, where O had 1 Ti at 1.77 Å (of which 1 Ti is now 2.26 Å away), and lies 1.2 Å off the site, and one Ti atom has moved 0.9 Å away from the defect's site.", "At a charge of +6 the correction for the cell's size is 0.2 eV. It takes the charge as a point, and hasn't been tested here at so high a charge, so what rests on that state is less sure than usual.", "These further numbers aren't settled. By HSE06's own states, at +6, +5, +4, +3, +2, +1, 0, −1 and −2, (+6/+5) lies 0.74 eV inside the conduction band.", "In such a compound of Ti, HSE06's gap may be too wide as well as too narrow, and the levels' depths err with it."], "on DD-RSH-CAM": ["Our DFT code then relaxed the perfect cell and eleven of the defect's structures in DD-RSH-CAM, on the same lattice. The perfect cell's atoms moved by up to 0.04 Å, which gained 0.24 eV, and the defect's structures were given the same moves beforehand. The valence-band top and the gap of 4.31 eV are DD-RSH-CAM's by our DFT code for the crystal's own cell, whose atoms were relaxed likewise, but on a k-mesh and with its symmetry kept. That widened the gap by 0.05 eV. DD-RSH-CAM's share of exact exchange falls from 100% at short range to 18% at long range, which is the inverse of the crystal's electronic permittivity, and is half way between at 0.3 Å. Where a band edge is made of d levels whose shell isn't full, DD-RSH-CAM's gap can be far too wide: by 1 to 3 eV in the monoxides from MnO to NiO (Liu et al., 2020, J. Phys.: Condens. Matter 32, 015502). In our tests it is 0.7 eV too wide in TiO₂, whose shell is empty, and in LiCoO₂, whose cobalt has no moment, it is 6.5 eV where HSE06 gives 4.2.", "At each structure's end our DFT code searched for a lower electronic state, with the net spin free. The atoms were held in that search, so it can miss a state that is lower only once they have moved. At a charge of 0 the state that counts is that search's, with opposed moments and no net spin, and lies 0.22 eV below the state with no net spin from which the search began, which is part of its gain on relaxing.", "At a charge of +2 the defect was also relaxed from the structure and spin that it has in HSE06, which gave no clearly lower state that it holds tightly.", "With r²SCAN, VASP also relaxed the states that are stable or nearly so in a larger supercell, of 130 atoms whose images lie 12.6 Å apart, and corrected them likewise. That changed their energies by −0.36 eV at +6, −0.27 eV at +5, −0.21 eV at +4, −0.21 eV at +3, −0.23 eV at +2, −0.21 eV at +1, −0.11 eV at 0, +0.11 eV at −1 and +0.10 eV at −2. DD-RSH-CAM wasn't run in that cell, and its energies at those charges are given the same changes. Any other charge takes the change of the nearest one that was repeated, or of that one's earlier structure where the larger cell chose another.", "As the Fermi level rises through the gap, the defect's charge seems to go from +6 to +4, then +2, then +1, then −2. (+6/+4) isn't settled: at a charge of +5, its electron might trap itself in so polar a crystal, and no distortion that would trap it was calculated. Whatever that state's energy, the charges +6 and +4 cross 3.54 eV above the valence-band top and 0.77 eV below the conduction-band bottom. The charge of +4 may not be stable at all, since the state at a charge of +5 may lie lower. (+4/+2) lies 3.61 eV above the valence-band top and 0.70 eV below the conduction-band bottom. It takes more than one electron at once (negative U), and there the charge +3 lies 0.32 eV higher. (+2/+1) lies 3.71 eV above the valence-band top and 0.61 eV below the conduction-band bottom. (+1/−2) isn't settled: at a charge of 0, a further electron may well be held like the one before it, but this method can't show by how much. The charge of −2 may not be stable at all, since the state at a charge of 0 may lie lower.", "Counting from the valence-band top, the study from r²SCAN's energies, in HSE06's gap of 3.3 eV, has (+6/+4) unsettled at 2.78 eV; (+4/+2) at 2.84 eV; (+2/+1) shallow, under 0.01 eV from the conduction-band bottom by a hydrogen-like model; (+1/0) shallow, under 0.01 eV from the conduction-band bottom by a hydrogen-like model. That puts (+4/+2) 0.47 eV below HSE06's conduction-band bottom.", "At a charge of −2, it has 2 Ti at 2.21 to 2.30 Å and 4 Ba at 2.93 to 2.96 Å, where O had 2 Ti at 1.76 to 2.36 Å and 4 Ba at 2.82 Å. At a charge of +1, with one unpaired electron and 82% of the atoms' spin on one Ti, it has 2 O at 1.70 Å, where O had 1 Ti at 1.76 Å (of which 1 Ti is now 2.21 Å away), and lies 1.1 Å off the site, and one Ti atom has moved 0.9 Å away from the defect's site. At a charge of +2, it has 2 O at 1.68 to 1.71 Å, where O had 1 Ti at 1.76 Å (of which 1 Ti is now 2.23 Å away), and lies 1.2 Å off the site, and one Ti atom has moved 1.0 Å away from the defect's site.", "At a charge of 0 it can rearrange, but the best such structure that was found misses being stable by 0.29 eV where it comes nearest: it has 1 O at 1.73 Å, where O had 1 Ti at 1.76 Å (of which 1 Ti is now 2.41 Å away), and lies 0.4 Å off the site, and one O atom has moved 0.8 Å towards the defect's site.", "The defect's own relaxation in DD-RSH-CAM gained 0.48 eV at +6, 0.34 eV at +5, 0.41 eV at +4, 0.29 eV at +3, 0.25 eV at +2, 0.83 eV at +1, 0.44 eV at 0, 0.33 eV at −1 and 0.24 eV at −2.", "The following capture's numbers are only for information, and aren't settled, since one of its two states isn't counted as stable. At a charge of +2 the defect can capture a hole from the valence-band top, which frees 3.29 eV. The atoms then move, by 1.5 amu^½ Å in mass-weighted distance, and give 0.71 eV to phonons, so the emission peaks at 2.59 eV. Of that relaxation, 0.32 eV is the correction for the cell's size, mostly for the ions' polarisation beyond it. The motion and its forces are only those within the cell. By the forces that set off that motion, the phonons' mean energy is 87 meV, and so the Huang–Rhys factor is 8.1. That makes the band 0.58 eV wide at half its height in the cold, and 0.60 eV at 300 K. The two states' parabolas cross 2.4 eV up, which is the classical barrier to capture without light. Any error in DD-RSH-CAM's gap passes into these energies. This capture is at the level (+3/+2), 3.29 eV above the valence-band top and 1.02 eV below the conduction-band bottom. That isn't among the levels above, since the state at a charge of +3 misses being stable by 0.32 eV where it comes nearest.", "At a charge of +6 the correction for the cell's size is 0.2 eV. It takes the charge as a point, and hasn't been tested here at so high a charge, so what rests on that state is less sure than usual.", "These further numbers aren't settled. By DD-RSH-CAM's own states, at +6, +5, +4, +3, +2, +1, 0, −1 and −2, (+1/−2) lies 0.03 eV below the conduction-band bottom, (+1/0) lies 0.26 eV inside the conduction band and (+6/+5) lies 0.33 eV inside the conduction band."]}, "run_times": ["HSE06 single point, with a search for lower states, in our DFT code, 2 runs (60 atoms): 219 to 476 s each on 8 vCPUs (AMD EPYC, Intel Xeon).", "HSE06 relaxation, with a search for lower states, in our DFT code, 12 runs (60 atoms): 163 to 1,450 s each on 8 vCPUs (AMD EPYC, Intel Xeon).", "HSE06 band edges of the host in our DFT code (5 atoms): 8 s on 16 vCPUs (AMD EPYC).", "HSE06 relaxation of the host's own cell in our DFT code (5 atoms): 14 s on 8 vCPUs (AMD EPYC).", "HSE06 band edges of the host in our DFT code (5 atoms): 40 s on 8 vCPUs (Intel Xeon).", "DD-RSH-CAM single point, with a search for lower states, in our DFT code, 2 runs (60 atoms): 339 to 565 s each on 8 vCPUs (AMD EPYC).", "DD-RSH-CAM relaxation, with a search for lower states, in our DFT code, 13 runs (60 atoms): 299 to 5,044 s each on 8 vCPUs (AMD EPYC, Intel Xeon).", "DD-RSH-CAM band edges of the host in our DFT code (5 atoms): 9 s on 16 vCPUs (AMD EPYC).", "DD-RSH-CAM relaxation of the host's own cell in our DFT code (5 atoms): 21 s on 8 vCPUs (AMD EPYC).", "DD-RSH-CAM band edges of the host in our DFT code (5 atoms): 21 s on 8 vCPUs (AMD EPYC).", "HSE06 single point of a reference in our DFT code, 2 runs (2 atoms): 10 to 11 s each on 8 vCPUs (AMD EPYC).", "r²SCAN single point, with a search for lower states, in our DFT code, 4 runs (60 atoms): 29 to 103 s each on 8 vCPUs (AMD EPYC).", "r²SCAN single point of a reference in our DFT code, 2 runs (2 atoms): 3 to 9 s each on 8 vCPUs (AMD EPYC)."]}